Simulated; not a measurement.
{"material": "amorphous ZrO₂", "defect": "Be in place of Zr", "method": "These results are calculated by density functional theory, in the hybrid HSE06 unless a key names another functional. The film is modelled by 6 periodic cells, with no surface, which were chosen from 12 for a low energy and a wide gap. First the learned potential PET-MAD-S 1.6 quenched them from the melt at about 70 K/ps, with springs to keep hot anions from pairing. r²SCAN then aged each by keeping whichever of over 100 local disturbances lowered it, and r²SCAN+rVV10 relaxed it to zero stress. Plain r²SCAN then relaxed its atoms once more. Each site is a random Zr atom of a cell. The film only relaxes about the defect, and isn't melted or annealed with it, so an impurity that was there during growth may be bonded otherwise. Our plane-wave PAW DFT code relaxed each charge at fixed volume and spin, first in r²SCAN (500 eV) from distorted starts and from the neighbouring charges' structures, and then in HSE06 (450 eV) from the best of those, at Γ. Spin–orbit coupling and zero-point motion are left out. Charged cells have Kumagai and Oba's correction, and vertical levels that of Gake et al., both in our own code, with the film's dielectric constants from perturbation theory in r²SCAN, at Γ in one to three of its cells.", "known_error": "In our tests, mostly on vacancies, H and main-group guests in oxides and nitrides, a site's thermodynamic level in HSE06 moved by 0.05 eV in VASP at the same structures (root mean square), by 0.2 in a cell four times as large, and by 0.2 with 60% more starts, which moved a mean of six sites by 0.1. Most hardly moved, and a few by 1 eV or more. Those starts moved HSE06's vertical levels by 0.4 eV, and formation energies in both HSE06 and r²SCAN by 0.2, apart from two sites in Si₃N₄. Where we compared them, HSE06's gaps of such cells lay from about 1.5 eV under measured ones (SiO₂ and AlN) to about 1 over (Nb₂O₅), so whether a level near an edge is in a real film's gap isn't settled.", "check_against_measurements": "In HSE06, eleven vertical levels in amorphous oxides were 0.9 eV from measured absorption, photoemission and detrapping energies (root mean square), which misses our bar of 0.6, though an absorption also has the attraction that these leave out. The error in a change was 1.2 eV, against 2.1 for predicting none. HSE06's thermodynamic levels in two silicate glasses failed against redox potentials in melts: under 80% of pairs were in order, and changes were worse than predicting none. A melt compensates each charge and these cells don't, and the errors follow the defect's charge, by about 1 eV for each unit.", "definitions": "A level is the Fermi level at which two relaxed charges are equal in energy, whatever barrier lies between them. A vertical level keeps the atoms of its first charge, and has no attraction between electron and hole. Each method's edges are its own highest filled and lowest empty levels of the same cell with nothing added. They can be tail states, and they and the film's own traps can lie on the miscoordinated atoms that a fast quench leaves. U is the level at which a charge gains an electron less that at which it loses one. It is given only at sites where every carrier is on or beside the defect, and the spin on the Be changes in both steps with no bond between anions made or broken, so its mean needn't be the difference of the mean levels. A carrier counts as spread if under about half of it lies in a sphere of 15 atoms' volume. So small a cell can't hold a shallow, hydrogen-like state. A state with no unpaired electron is spin-restricted. Each method has its own state of each charge, which is the lowest that it found, except that one with a spread carrier has to be 0.7 eV lower to count, and one with a carrier trapped elsewhere 0.5 eV. Charges that weren't tried can be lower, as the film itself can trap further carriers. A bond is any contact within 0.45 Å of the covalent radii's sum that no third atom bridges at over 80°. Formation energies have the Fermi level at the method's own valence edge, and exchange atoms with hcp Be and ω-Zr. They leave out what the glass itself gained, where undoing the defect shows a gain. If the Be held all the change, its formal valence would be the charge plus 4. An atom's spin or share is that in its Voronoi cell.", "charges_tried": ["0", "−1", "−2"], "site": "5 of 6", "place_angstrom": [6.09, 0.3, 7.6], "bonds_of_the_Zr_that_was_there_in_r2scan": "O at 1.99, O at 2.02, O at 2.08, O at 2.08, O at 2.11 Å", "the_host_cells_atoms_by_number_of_bonds_in_r2scan": {"O": {"2": 2, "3": 42, "4": 27, "5": 1}, "Zr": {"5": 1, "6": 13, "7": 16, "8": 6}}, "structure_before_relaxing_made_from_the_r2scan_host": {"lattice_angstrom": [[11.204, 0.225, 0.148], [0.222, 10.818, -0.21], [0.147, -0.21, 11.094]], "positions_angstrom": {"O1": [10.89, 10.2, 6.5], "O2": [0.36, 4.47, 8.98], "O3": [2.7, 1.7, 4.26], "O4": [1.97, 10.28, 7.81], "O5": [10.08, 2.82, 10.54], "O6": [5.48, 2.83, 4.78], "O7": [5.04, 0.45, 3.21], "O8": [6.17, 8.89, 4.09], "O9": [1.92, 9.09, 10.5], "O10": [4.14, 3.15, 9.76], "O11": [0.84, 1.11, 2.37], "O12": [7.77, 1.85, 2.73], "O13": [2.63, 1.55, 0.39], "O14": [1.19, 3.8, 0.32], "O15": [4.67, 7.08, 9.78], "O16": [3.24, 2.9, 6.46], "O17": [1.28, 7.68, 4.29], "O18": [2.52, 5.21, 7.84], "O19": [7.47, 0.06, 6.06], "O20": [2.7, 5.44, 1.47], "O21": [10.28, 1.81, 4.56], "O22": [6.87, 7.38, 0.7], "O23": [0.3, 4.13, 6.04], "O24": [10.19, 2.56, 7.76], "O25": [10.8, 9.93, 1.43], "O26": [4.38, 7.54, 1.71], "O27": [7.12, 6.85, 3.22], "O28": [11.03, 7.25, 10.78], "O29": [4.79, 0.23, 5.97], "O30": [9.69, 4.94, 4.52], "O31": [9.7, 10.87, 9.05], "O32": [9.7, 5.46, 0.85], "O33": [10.07, 2.91, 2.05], "O34": [9.14, 7.84, 1.9], "O35": [2.51, 10.11, 5.38], "O36": [2.15, 5.13, 4.26], "O37": [9.0, 8.88, 10.55], "O38": [9.23, 0.97, 0.76], "O39": [6.36, 2.26, 7.9], "O40": [8.51, 8.19, 6.68], "O41": [6.8, 10.05, 9.03], "O42": [8.43, 10.26, 3.4], "O43": [9.81, 7.74, 4.38], "O44": [4.18, 0.34, 8.48], "O45": [7.2, 5.64, 5.64], "O46": [0.42, 6.78, 6.59], "O47": [3.89, 7.79, 4.62], "O48": [4.35, 9.53, 10.66], "O49": [1.83, 1.82, 8.64], "O50": [10.95, 10.18, 3.94], "O51": [1.6, 7.66, 1.62], "O52": [2.91, 10.03, 2.82], "O53": [8.48, 4.42, 7.31], "O54": [7.82, 2.66, 5.45], "O55": [4.72, 5.53, 3.45], "O56": [4.66, 5.13, 5.95], "O57": [5.74, 7.42, 6.9], "O58": [7.32, 7.23, 9.29], "O59": [0.99, 1.46, 6.32], "O60": [2.79, 7.69, 7.61], "O61": [0.53, 0.34, 10.2], "O62": [7.14, 1.96, 10.75], "O63": [0.31, 8.46, 8.47], "O64": [6.81, 9.99, 0.74], "O65": [9.6, 6.25, 8.82], "O66": [7.54, 4.67, 2.09], "O67": [2.15, 6.25, 10.26], "O68": [5.98, 4.94, 8.21], "O69": [3.77, 3.03, 2.38], "O70": [11.19, 6.23, 2.79], "O71": [7.97, 4.44, 10.28], "O72": [5.27, 4.54, 0.44], "Zr73": [6.42, 3.89, 6.37], "Zr74": [3.07, 7.94, 0.08], "Zr75": [6.74, 1.24, 4.27], "Zr76": [5.82, 5.89, 1.76], "Zr77": [6.13, 8.51, 10.31], "Zr78": [9.62, 4.12, 9.04], "Zr79": [8.42, 3.24, 0.89], "Zr80": [3.2, 1.03, 2.34], "Zr81": [0.26, 2.06, 0.53], "Zr82": [7.96, 0.06, 10.62], "Zr83": [11.11, 0.8, 8.26], "Zr84": [11.08, 8.49, 2.81], "Zr85": [0.84, 6.49, 8.65], "Zr86": [8.92, 6.85, 10.73], "Zr87": [10.99, 9.47, 10.43], "Zr88": [6.07, 3.49, 9.68], "Zr89": [9.68, 0.8, 2.75], "Zr90": [4.27, 6.28, 7.85], "Zr91": [3.67, 3.69, 4.51], "Zr92": [0.67, 5.75, 0.69], "Zr93": [7.34, 8.83, 2.36], "Zr94": [0.93, 0.61, 4.47], "Zr95": [1.55, 3.49, 7.53], "Zr96": [9.26, 9.5, 5.44], "Zr97": [7.84, 6.55, 7.5], "Zr98": [3.29, 3.73, 0.51], "Zr99": [2.96, 0.88, 6.88], "Zr100": [2.69, -0.08, 9.9], "Zr101": [9.7, 3.31, 5.79], "Zr102": [1.42, 8.63, 6.53], "Zr103": [9.01, 5.92, 2.86], "Zr104": [5.75, 6.85, 4.9], "Zr105": [2.85, 6.77, 3.14], "Zr106": [4.32, 9.78, 4.24], "Zr107": [0.25, 5.83, 4.84], "Be108": [6.09, 0.3, 7.6]}}, "gap_in_hse06_ev": 5.26, "gap_in_r2scan_ev": 4.09, "levels": [{"charges": "0/−1", "above_valence_edge_in_hse06_ev": 1.95, "below_conduction_edge_in_hse06_ev": 3.31, "above_valence_edge_in_r2scan_ev": 1.07, "notes_on_hse06": ["Here a carrier lies mainly on the film's atoms beyond the defect's first neighbours at charge 0 and −1, in a trap that the film has anyway or that the defect made."]}, {"charges": "−1/−2", "above_valence_edge_in_hse06_ev": 1.26, "below_conduction_edge_in_hse06_ev": 3.99, "above_valence_edge_in_r2scan_ev": 0.49, "notes_on_hse06": ["Here a carrier lies mainly on the film's atoms beyond the defect's first neighbours at charge −1, in a trap that the film has anyway or that the defect made."]}, {"charges": "0/−2", "above_valence_edge_in_hse06_ev": 1.61, "below_conduction_edge_in_hse06_ev": 3.65, "above_valence_edge_in_r2scan_ev": 0.78, "notes_on_hse06": ["Here a carrier lies mainly on the film's atoms beyond the defect's first neighbours at charge 0, in a trap that the film has anyway or that the defect made."]}], "states_in_hse06": [{"charge": "0", "unpaired_electrons": 0, "carriers": "some trapped elsewhere in the film", "lowest_of_the_charges_tried_at_fermi_levels": "below 1.61 eV", "formation_energy_in_r2scan_ev": 6.99, "bonds_of_the_added_Be": "O at 1.55, O at 1.61, O at 1.63 Å", "new_bonds_between_anions": ["O12–O54 at 1.44 Å"], "trapped_pairs": [{"what": "two holes, in a new bond", "mainly_on": [{"atom": "O12", "from_the_added_atom_angstrom": 5.2, "bonds": "O at 1.44, Zr at 2.13, Zr at 2.35 Å"}, {"atom": "O54", "from_the_added_atom_angstrom": 4.4, "bonds": "O at 1.44, Zr at 2.13, Zr at 2.25 Å"}]}], "other_minima": [{"uncorrected_energy_over_this_in_hse06_ev": 0.11, "unpaired_electrons": 0}, {"uncorrected_energy_over_this_in_hse06_ev": 0.96, "unpaired_electrons": 2}, {"uncorrected_energy_over_this_in_hse06_ev": 1.11, "unpaired_electrons": 2}, {"uncorrected_energy_over_this_in_hse06_ev": 1.91, "unpaired_electrons": 2}], "unpaired_electrons_tried_in_either_method": [0, 2], "starts": {"HSE06": 5, "r²SCAN": 25}, "largest_force_ev_per_angstrom": 0.025, "relaxed_positions_of_atoms_that_moved_over_0.15_angstrom": {"O6": [5.45, 2.64, 4.96], "O7": [4.97, 0.27, 3.18], "O10": [4.08, 3.34, 9.77], "O11": [0.96, 1.23, 2.41], "O12": [7.81, 2.09, 3.92], "O19": [7.68, -0.09, 6.05], "O25": [10.63, 10.17, 1.41], "O29": [4.74, 0.12, 5.85], "O31": [9.83, 10.91, 9.31], "O33": [10.02, 2.76, 2.02], "O38": [8.29, 1.22, 1.33], "O39": [6.16, 2.19, 8.0], "O40": [8.57, 7.97, 6.62], "O41": [6.68, 10.37, 9.13], "O42": [8.27, 10.3, 3.29], "O44": [4.18, 0.47, 8.59], "O52": [2.72, 10.1, 2.91], "O53": [8.47, 4.22, 7.28], "O54": [7.92, 2.62, 5.25], "O62": [7.15, 2.05, 10.6], "Zr73": [6.36, 3.75, 6.42], "Zr75": [6.45, 0.67, 4.71], "Zr77": [6.13, 8.61, 10.18], "Zr89": [9.55, 0.87, 2.91], "Zr96": [9.32, 9.42, 5.56], "Zr101": [9.84, 3.36, 5.8], "Zr106": [4.2, 9.65, 4.23], "Be108": [5.71, 0.72, 8.52]}}, {"charge": "−1", "unpaired_electrons": 1, "carriers": "some trapped elsewhere in the film", "formation_energy_in_r2scan_ev": 8.07, "correction_included_in_hse06_ev": 0.4, "bonds_of_the_added_Be": "O at 1.56, O at 1.60, O at 1.60 Å", "atoms_with_most_spin": [{"atom": "O33", "spin": 0.74, "from_the_added_atom_angstrom": 7.0, "bonds": "Zr at 2.13, Zr at 2.35, Zr at 2.47 Å"}, {"atom": "O32", "spin": 0.22, "from_the_added_atom_angstrom": 6.9, "bonds": "Zr at 2.22, Zr at 2.27, Zr at 2.29, Zr at 2.38 Å"}], "other_minima": [{"uncorrected_energy_over_this_in_hse06_ev": 0.34, "unpaired_electrons": 1}, {"uncorrected_energy_over_this_in_hse06_ev": 1.17, "unpaired_electrons": 1, "carriers": "on or beside the defect"}], "unpaired_electrons_tried_in_either_method": [1], "starts": {"HSE06": 5, "r²SCAN": 12}, "largest_force_ev_per_angstrom": 0.015, "relaxed_positions_of_atoms_that_moved_over_0.15_angstrom": {"O3": [2.64, 1.91, 4.02], "O10": [4.19, 2.8, 10.0], "O11": [0.38, 1.23, 2.37], "O12": [7.81, 1.52, 3.15], "O13": [2.51, 1.55, 0.56], "O15": [4.66, 7.34, 9.74], "O19": [7.75, -0.05, 5.82], "O29": [4.76, 0.26, 5.81], "O31": [9.84, 10.9, 9.21], "O33": [10.07, 3.68, 2.04], "O34": [9.12, 7.66, 1.8], "O38": [9.27, 1.36, 0.97], "O39": [6.17, 2.17, 8.11], "O40": [8.57, 8.05, 6.65], "O41": [6.75, 10.44, 9.21], "O42": [8.77, 9.75, 3.31], "O43": [9.89, 7.59, 4.38], "O48": [4.37, 9.69, 10.88], "O50": [11.11, 10.15, 3.98], "O52": [2.82, 10.3, 2.89], "O54": [7.76, 2.61, 5.68], "O58": [7.3, 7.41, 9.29], "O64": [6.96, 10.03, 0.76], "O69": [4.0, 3.07, 2.31], "O72": [5.1, 4.8, 0.28], "Zr73": [6.36, 3.85, 6.51], "Zr75": [6.63, 1.14, 4.68], "Zr77": [6.14, 8.73, 10.28], "Zr79": [8.43, 3.4, 0.72], "Zr80": [3.51, 1.08, 2.34], "Zr85": [1.01, 6.5, 8.63], "Zr89": [9.6, 0.66, 2.91], "Be108": [5.71, 0.71, 8.58]}}, {"charge": "−2", "unpaired_electrons": 0, "lowest_of_the_charges_tried_at_fermi_levels": "above 1.61 eV", "formation_energy_in_r2scan_ev": 8.56, "correction_included_in_hse06_ev": 0.8, "bonds_of_the_added_Be": "O at 1.55, O at 1.60, O at 1.60 Å", "unpaired_electrons_tried_in_either_method": [0], "starts": {"HSE06": 2, "r²SCAN": 10}, "largest_force_ev_per_angstrom": 0.026, "relaxed_positions_of_atoms_that_moved_over_0.15_angstrom": {"O3": [2.65, 1.83, 4.18], "O11": [0.68, 1.11, 2.37], "O12": [7.79, 1.61, 3.08], "O19": [7.74, -0.02, 5.8], "O39": [6.19, 2.17, 8.12], "O40": [8.56, 8.06, 6.6], "O41": [6.68, 10.36, 9.12], "O42": [8.68, 9.91, 3.26], "O43": [9.88, 7.62, 4.33], "O44": [4.17, 0.43, 8.6], "O52": [2.84, 10.18, 2.92], "O54": [7.78, 2.62, 5.65], "Zr75": [6.65, 1.16, 4.6], "Zr77": [6.13, 8.67, 10.24], "Be108": [5.7, 0.7, 8.54]}}]}